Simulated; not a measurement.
{"formula": "LaCu2InSn", "space_group": "P4/nmm", "property": "phonon-limited electrical resistivity", "method": {"name": "An attempt at harmonic phonons and their coupling to the electrons by linear response in PBEsol, with spin–orbit coupling", "program": "dft", "known_error": "In our tests on 16 heavy metals it gave 0.6 to 1.3 times the measured resistivities, and typically 0.85 times."}, "notes": ["The second relaxation has no spin–orbit coupling.", "It's in PBEsol since we don't run r²SCAN's linear response with spin–orbit coupling."], "values": {"resistivity_300K_microohm_cm": null}, "structure": {"origin_choice": 2, "cell": {"a": 4.46, "c": 10.744}, "sites": [["La", "2c", 0.25, 0.25, 0.2374], ["Cu", "2a", 0.75, 0.25, 0], ["Cu", "2c", 0.25, 0.25, 0.6363], ["In", "2b", 0.75, 0.25, 0.5], ["Sn", "2c", 0.25, 0.25, 0.8731]], "relaxed_in": "r²SCAN", "starting_structure": "a calculated one from the Open Quantum Materials Database"}, "ground_state": {"method": "r²SCAN", "program": "dft", "energy_above_hull_meV_per_atom": 0, "magnetic_order": "none"}, "notes_on_the_results": {"notes": ["No value is given. In PBEsol it has an imaginary harmonic phonon, of 0.8i meV at Γ, which is small enough to be an error of the meshes or the functional. Over the two modes of that frequency, Cu has 56% of the atoms' mean square displacement and Sn 38%. That displacement is 100% in the plane of a and b. Of the mean square motion between Cu and its nearest neighbours (Sn and In), 1% is along the bonds and the rest across them. The interpolated phonons have a larger imaginary one, of 2.4i meV, which may be a real instability or the interpolation's fault. There were 2 runs, in which the phonons' mesh, the k-points and the Fermi surface's mesh stood for supercells of the following widths. At 13, 38 and 100 Å, a calculated phonon was imaginary, at 1.1i meV. At 16, 33 and 98 Å, a calculated phonon was imaginary, at 0.8i meV. No larger mesh was tried, by our limits on a calculation's memory and time. For the linear response, the crystal was first relaxed again in PBEsol, where its volume is 2.9% smaller."]}, "run_times": {"this_property": ["PBEsol single point, 2 runs (10 atoms): 15 s (432 k-points) and 21 s (75 k-points) on 4 vCPUs (Intel Xeon).", "PBEsol relaxation (10 atoms, 196 k-points, 5 steps): 23 s on 4 vCPUs (Intel Xeon).", "PBEsol+SOC DFPT electron–phonon coupling with its ground state, Boltzmann resistivity and Eliashberg equations, completed despite an imaginary phonon, 2 runs (10 atoms): 71 min (128 k-points, 16-point q-mesh, 3,456-point fine k- and q-mesh) and 2.2 h (216 k-points, 8-point q-mesh, 4,096-point fine k- and q-mesh) on 60 vCPUs (Intel Xeon).", "Together these used 205 vCPU-hours."]}}